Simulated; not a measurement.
{"material": "amorphous Ge₀.₇Hf₀.₃O₁.₇₁N₀.₁₉ on InP", "family": "amorphous insulators on silicon, germanium and other cubic channels", "design": {"channel": "InP", "host": "Ge", "guest": "Hf", "share": 0.3, "nitrogen": 0.1}, "what": "one periodic stack of amorphous Ge₀.₇Hf₀.₃O₁.₇₁N₀.₁₉ and InP(001), with two interfaces", "formula": "Hf16In48Ge37N12O100P40", "method": "A stack is periodic, with two abrupt interfaces on InP(001), and has no native oxide, interlayer, hydrogen or fixed charge. Both of the channel's faces end in In. The insulator has just enough extra anions to take the electrons of the faces' cut bonds. The insulator was melted and quenched between the faces by the learned potential PET-MAD, with every mass set to 25 u, under restraints that keep the channel whole, its back bonds free of anions, the anions apart and the film unpolarised. Then r²SCAN relaxed it for up to about eight steps at one k-point, with the channel's inner planes held, and lined up the two sides by the potentials at their atoms. The insulator's edges are medians over 6 cells of the glass alone, which PET-MAD quenched and r²SCAN relaxed. They are from PBE0 with 1/ε∞ of exact exchange, in one snapshot of PET-MAD's zero-point and 300 K vibrations. The channel's edges are HSE06's at r²SCAN's lattice, with the valence edge raised as spin–orbit coupling raises r²SCAN's. The code is our DFT code, but for the channel's lattice and spin–orbit shift and the glass's ε∞, which are VASP's.", "check_against_measurements": {"summary": "This method failed its check, against internal photoemission from one group on 12 channels and photoemission from seven groups on silicon. Between channels, a change in the insulator's conduction edge over the channel's valence edge was 0.68 eV off (root mean square), where 0.5 was allowed and predicting no change gives 0.70. A change of insulator was 0.69 eV off for electrons, against 0.64, and 0.87 for holes, against 0.92. Without silica, both were about twice as far off as predicting no change. Against internal photoemission, the conduction edges of insulators other than silica lay 0.5 eV too low on silicon, on average, and 0.5 eV too high on germanium. Barriers for holes were 0.7 eV too high on average, and Al₂O₃'s and HfO₂'s on silicon 0.9 to 2.3 eV too high. Nine of the alloy channels weren't compared, SiGe among them. The channel's gap, which the barrier for electrons subtracts, is unchecked, as are the density, the permittivity and the bonds.", "properties": {}}, "caveats": ["The potential feels no long-range field, and it sets where the ions near the interface end up, and so the interface's dipole. Melting eight pairs again in r²SCAN moved their mean barriers by up to 0.7 eV, and the standard errors leave that out.", "A stack has a gap if r²SCAN gives it over 0.3 eV at its one k-point. The others are averaged in, and the mean is unsound if they are the majority.", "By our own rule, a cell is partly crystallised if its cations' strongest Bragg peak is over half a perfect crystal's. Glassy ones have 0.15 to 0.4 of it, and some lie between.", "The hybrid's gaps of these glasses can miss those of real films by about 2 eV either way. Silica's is 9.9 eV against a measured 8.9 (Afanas'ev and Stesmans, 2000)."], "this_stack": {"electron_barrier_ev": 1.023, "hole_barrier_ev": 3.078, "r2scan_gap_at_one_k_point_ev": 1.571}, "mean_of_all_stacks": {"electron_barrier_ev": 1.763, "hole_barrier_ev": 2.338, "percent_with_a_gap": 60.0}, "partly_crystallised": false, "strongest_bragg_peak_of_the_cations": 0.173, "mean_atom_of_the_channel_faces": {"bonds_to_insulator_anions": 2.5, "bonds_to_insulator_cations": 0.188, "bonds_along_the_face": 0.0, "share_with_under_four_bonds": 0.0}, "largest_force_left_ev_angstrom": 0.045, "quench_ps": 13.8, "structure_from_learned_potential": {"lattice_angstrom": [[11.81, 0.0, 0.0], [0.0, 11.81, 0.0], [0.0, 0.0, 34.105]], "sites_fractional": [["In", 0.9939, 0.017, 0.44], ["In", 0.2683, 0.2295, 0.4352], ["In", 0.9856, 0.4844, 0.4353], ["In", 0.2846, 0.7889, 0.4302], ["In", 0.5064, 0.9945, 0.4357], ["In", 0.7561, 0.2525, 0.4227], ["In", 0.4846, 0.4774, 0.4369], ["In", 0.7769, 0.7859, 0.4354], ["P", 0.1359, 0.3731, 0.3946], ["P", 0.3874, 0.1153, 0.3874], ["P", 0.1261, 0.8899, 0.3927], ["P", 0.3824, 0.6274, 0.3921], ["P", 0.6272, 0.3871, 0.3887], ["P", 0.8867, 0.1245, 0.3855], ["P", 0.6313, 0.8725, 0.3892], ["P", 0.8849, 0.6327, 0.3919], ["In", 0.0102, 0.2586, 0.3467], ["In", 0.2512, 0.0021, 0.3458], ["In", 0.0098, 0.756, 0.3475], ["In", 0.2522, 0.5041, 0.3488], ["In", 0.5044, 0.2528, 0.3466], ["In", 0.7515, 0.0008, 0.346], ["In", 0.5033, 0.7487, 0.3468], ["In", 0.7573, 0.5099, 0.3467], ["P", 0.125, 0.125, 0.303], ["P", 0.375, 0.375, 0.303], ["P", 0.125, 0.625, 0.303], ["P", 0.375, 0.875, 0.303], ["P", 0.625, 0.125, 0.303], ["P", 0.875, 0.375, 0.303], ["P", 0.625, 0.625, 0.303], ["P", 0.875, 0.875, 0.303], ["In", 0.0, 0.0, 0.2597], ["In", 0.25, 0.25, 0.2597], ["In", 0.0, 0.5, 0.2597], ["In", 0.25, 0.75, 0.2597], ["In", 0.5, 0.0, 0.2597], ["In", 0.75, 0.25, 0.2597], ["In", 0.5, 0.5, 0.2597], ["In", 0.75, 0.75, 0.2597], ["P", 0.125, 0.375, 0.2164], ["P", 0.375, 0.125, 0.2164], ["P", 0.125, 0.875, 0.2164], ["P", 0.375, 0.625, 0.2164], ["P", 0.625, 0.375, 0.2164], ["P", 0.875, 0.125, 0.2164], ["P", 0.625, 0.875, 0.2164], ["P", 0.875, 0.625, 0.2164], ["In", 0.0, 0.25, 0.1731], ["In", 0.25, 0.0, 0.1731], ["In", 0.0, 0.75, 0.1731], ["In", 0.25, 0.5, 0.1731], ["In", 0.5, 0.25, 0.1731], ["In", 0.75, 0.0, 0.1731], ["In", 0.5, 0.75, 0.1731], ["In", 0.75, 0.5, 0.1731], ["P", 0.125, 0.125, 0.1299], ["P", 0.375, 0.375, 0.1299], ["P", 0.125, 0.625, 0.1299], ["P", 0.375, 0.875, 0.1299], ["P", 0.625, 0.125, 0.1299], ["P", 0.875, 0.375, 0.1299], ["P", 0.625, 0.625, 0.1299], ["P", 0.875, 0.875, 0.1299], ["In", 0.9933, 0.0084, 0.0877], ["In", 0.2407, 0.2602, 0.0867], ["In", 0.9949, 0.504, 0.085], ["In", 0.2472, 0.7542, 0.087], ["In", 0.5052, 0.9958, 0.0868], ["In", 0.7445, 0.2535, 0.0866], ["In", 0.4924, 0.5036, 0.0851], ["In", 0.7505, 0.7469, 0.0849], ["P", 0.1209, 0.3876, 0.0382], ["P", 0.3745, 0.1284, 0.0516], ["P", 0.1194, 0.882, 0.0473], ["P", 0.3591, 0.6267, 0.0422], ["P", 0.6073, 0.3649, 0.0462], ["P", 0.8698, 0.1296, 0.0432], ["P", 0.6256, 0.8699, 0.038], ["P", 0.8634, 0.6176, 0.0372], ["In", 0.9655, 0.2866, 0.001], ["In", 0.2479, 0.0129, 0.0079], ["In", 0.9995, 0.7564, 0.0042], ["In", 0.2401, 0.5178, 0.9885], ["In", 0.4735, 0.2395, 0.9971], ["In", 0.775, 0.9776, 0.9993], ["In", 0.4961, 0.7342, 0.998], ["In", 0.7126, 0.4875, 0.9986], ["O", 0.8637, 0.0329, 0.7434], ["Hf", 0.272, 0.9358, 0.5831], ["O", 0.1663, 0.8135, 0.5597], ["O", 0.2179, 0.351, 0.523], ["Ge", 0.7447, 0.1156, 0.7554], ["Ge", 0.4647, 0.7978, 0.8202], ["O", 0.3263, 0.0087, 0.9046], ["O", 0.9122, 0.7219, 0.7754], ["Ge", 0.7156, 0.2595, 0.8354], ["O", 0.9712, 0.7758, 0.5153], ["N", 0.2026, 0.7318, 0.481], ["O", 0.1352, 0.0529, 0.9567], ["O", 0.3207, 0.5507, 0.7736], ["O", 0.4784, 0.5398, 0.8653], ["Hf", 0.0953, 0.442, 0.5438], ["O", 0.5753, 0.5343, 0.4855], ["O", 0.5939, 0.4175, 0.9252], ["Hf", 0.1582, 0.6664, 0.5998], ["N", 0.8104, 0.5054, 0.739], ["O", 0.8951, 0.3385, 0.4562], ["O", 0.9094, 0.8819, 0.975], ["O", 0.6067, 0.5601, 0.6635], ["Hf", 0.2368, 0.4086, 0.6462], ["Ge", 0.0323, 0.2276, 0.9005], ["Ge", 0.3509, 0.7102, 0.6566], ["O", 0.9955, 0.0958, 0.8821], ["Hf", 0.2076, 0.1909, 0.7321], ["O", 0.9861, 0.3195, 0.5348], ["Ge", 0.6406, 0.1484, 0.5846], ["O", 0.7356, 0.904, 0.8022], ["O", 0.1378, 0.6764, 0.9724], ["Ge", 0.428, 0.3437, 0.5864], ["O", 0.0145, 0.7279, 0.6162], ["O", 0.7586, 0.2414, 0.8837], ["O", 0.3651, 0.5807, 0.9365], ["O", 0.3548, 0.8841, 0.9829], ["Hf", 0.885, 0.8417, 0.8143], ["O", 0.4954, 0.2057, 0.5945], ["O", 0.4179, 0.9285, 0.558], ["O", 0.5686, 0.58, 0.9748], ["O", 0.4992, 0.7254, 0.7766], ["O", 0.9714, 0.337, 0.7417], ["O", 0.8671, 0.3297, 0.666], ["Ge", 0.8533, 0.7471, 0.8986], ["O", 0.7225, 0.7771, 0.9213], ["Ge", 0.8339, 0.3648, 0.758], ["O", 1.0, 0.5362, 0.4991], ["O", 0.6878, 0.0172, 0.6045], ["O", 0.281, 0.0256, 0.6313], ["O", 0.4331, 0.4175, 0.6317], ["O", 0.3533, 0.1131, 0.7465], ["O", 0.6392, 0.9831, 0.8732], ["O", 0.6863, 0.5868, 0.8009], ["Ge", 0.3487, 0.3889, 0.5016], ["O", 0.0619, 0.9194, 0.7252], ["O", 0.5881, 0.3366, 0.8408], ["Ge", 0.6307, 0.9953, 0.8207], ["O", 0.5378, 0.5293, 0.7386], ["O", 0.5669, 0.7653, 0.8564], ["O", 0.6541, 0.1267, 0.4487], ["O", 0.6503, 0.9097, 0.6758], ["Ge", 0.2325, 0.4748, 0.7406], ["N", 0.0486, 0.1463, 0.6948], ["O", 0.6108, 0.9249, 0.4843], ["O", 0.9459, 0.5395, 0.834], ["N", 0.4808, 0.9503, 0.808], ["O", 0.2936, 0.2889, 0.6024], ["O", 0.8148, 0.7118, 0.8491], ["Ge", 0.422, 0.6304, 0.7495], ["Ge", 0.3872, 0.9789, 0.7643], ["O", 0.9007, 0.8804, 0.8814], ["N", 0.1882, 0.2301, 0.9002], ["Ge", 0.7206, 0.688, 0.5743], ["O", 0.272, 0.589, 0.6392], ["O", 0.2588, 0.7933, 0.6269], ["O", 0.3436, 0.7318, 0.837], ["O", 0.8645, 0.1425, 0.4975], ["Ge", 0.2457, 0.3721, 0.9058], ["Ge", 0.5259, 0.5579, 0.5325], ["O", 0.8431, 0.9358, 0.4605], ["N", 0.896, 0.9306, 0.6604], ["O", 0.7917, 0.6615, 0.4772], ["Ge", 0.8994, 0.6469, 0.5101], ["O", 0.3035, 0.7742, 0.9139], ["Hf", 0.7568, 0.2184, 0.9404], ["Ge", 0.965, 0.2465, 0.491], ["Ge", 0.1233, 0.9563, 0.7717], ["O", 0.6154, 0.0558, 0.7412], ["O", 0.4034, 0.4069, 0.9891], ["O", 0.3049, 0.0954, 0.4764], ["O", 0.1983, 0.0572, 0.552], ["O", 0.6816, 0.7091, 0.7219], ["N", 0.4043, 0.3255, 0.4591], ["O", 0.6177, 0.3192, 0.6788], ["O", 0.5044, 0.0954, 0.6663], ["Ge", 0.9665, 0.0171, 0.7035], ["O", 0.1111, 0.5572, 0.7356], ["O", 0.0356, 0.9079, 0.8085], ["O", 0.7594, 0.1186, 0.675], ["Ge", 0.9894, 0.2868, 0.692], ["Ge", 0.4669, 0.4723, 0.9476], ["O", 0.9241, 0.6943, 0.6873], ["O", 0.4454, 0.9142, 0.7211], ["O", 0.8138, 0.3544, 0.9748], ["Ge", 0.6179, 0.8497, 0.8943], ["Hf", 0.9537, 0.6144, 0.7348], ["O", 0.099, 0.3767, 0.6759], ["O", 0.6487, 0.7894, 0.5467], ["O", 0.6142, 0.1909, 0.9659], ["Ge", 0.3737, 0.8947, 0.9325], ["O", 0.413, 0.8623, 0.4653], ["O", 0.2128, 0.3388, 0.7574], ["Hf", 0.7289, 0.0455, 0.4909], ["N", 0.087, 0.1692, 0.4704], ["Ge", 0.7571, 0.9892, 0.6488], ["O", 0.1932, 0.5956, 0.5463], ["Ge", 0.6833, 0.5862, 0.7495], ["Hf", 0.038, 0.5205, 0.8828], ["Hf", 0.3291, 0.6097, 0.8761], ["O", 0.1508, 0.6549, 0.8864], ["O", 0.3138, 0.5244, 0.4806], ["O", 0.2632, 0.901, 0.775], ["O", 0.751, 0.2556, 0.738], ["O", 0.1236, 0.4776, 0.6013], ["Hf", 0.5028, 0.8383, 0.5196], ["O", 0.4837, 0.7535, 0.6425], ["Hf", 0.9699, 0.9895, 0.9272], ["Ge", 0.1591, 0.7444, 0.927], ["O", 0.3891, 0.3658, 0.9139], ["Ge", 0.1113, 0.8145, 0.5104], ["O", 0.1336, 0.102, 0.7735], ["O", 0.7197, 0.255, 0.6074], ["O", 0.8471, 0.6226, 0.5574], ["Ge", 0.7996, 0.5651, 0.8335], ["N", 0.4271, 0.6799, 0.5316], ["O", 0.2184, 0.4695, 0.8659], ["O", 0.8053, 0.0527, 0.9447], ["Ge", 0.9023, 0.7754, 0.6451], ["O", 0.2873, 0.2466, 0.6783], ["O", 0.3603, 0.693, 0.7079], ["N", 0.7009, 0.1294, 0.8076], ["O", 0.9598, 0.2056, 0.9463], ["O", 0.5186, 0.8576, 0.9329], ["Ge", 0.5495, 0.9985, 0.7003], ["O", 0.1538, 0.4479, 0.9388], ["O", 0.0823, 0.8635, 0.9248], ["O", 0.3278, 0.4597, 0.6989], ["Ge", 0.2928, 0.6442, 0.5098], ["Ge", 0.1804, 0.0804, 0.5018], ["O", 0.7309, 0.5067, 0.8737], ["O", 0.8085, 0.3542, 0.8094], ["Hf", 0.369, 0.1562, 0.6399], ["O", 0.9356, 0.6347, 0.9147], ["O", 0.0993, 0.9515, 0.4904], ["N", 0.761, 0.7449, 0.6238], ["Ge", 0.5917, 0.4498, 0.8741], ["N", 0.4437, 0.4238, 0.5436], ["Hf", 0.5128, 0.4434, 0.6827], ["O", 0.9932, 0.3601, 0.8844], ["O", 0.6474, 0.1232, 0.536], ["Ge", 0.2475, 0.1174, 0.9293], ["Ge", 0.7394, 0.2594, 0.6586], ["O", 0.3347, 0.1483, 0.9688], ["Hf", 0.6355, 0.7241, 0.6656], ["O", 0.622, 0.5728, 0.5721]]}, "structure_after_r2scan": {"lattice_angstrom": [[11.81, 0.0, 0.0], [0.0, 11.81, 0.0], [0.0, 0.0, 34.105]], "sites_fractional": [["In", 0.982, 0.0092, 0.4416], ["In", 0.2609, 0.2303, 0.4335], ["In", 0.9853, 0.4829, 0.4349], ["In", 0.2817, 0.7766, 0.4298], ["In", 0.4755, 0.0011, 0.4426], ["In", 0.7635, 0.2532, 0.4204], ["In", 0.4837, 0.4701, 0.4371], ["In", 0.7688, 0.7747, 0.4329], ["P", 0.1334, 0.3763, 0.3934], ["P", 0.3836, 0.1179, 0.3869], ["P", 0.1256, 0.8875, 0.394], ["P", 0.3839, 0.6213, 0.3918], ["P", 0.6289, 0.3867, 0.3887], ["P", 0.8885, 0.1186, 0.3844], ["P", 0.6175, 0.8781, 0.3934], ["P", 0.8857, 0.631, 0.391], ["In", 0.0095, 0.2573, 0.3464], ["In", 0.2492, 0.0002, 0.346], ["In", 0.011, 0.7569, 0.3473], ["In", 0.2521, 0.504, 0.348], ["In", 0.505, 0.2528, 0.3465], ["In", 0.7451, 0.9952, 0.3475], ["In", 0.5039, 0.7502, 0.3477], ["In", 0.7569, 0.5095, 0.3461], ["P", 0.125, 0.125, 0.303], ["P", 0.375, 0.375, 0.303], ["P", 0.125, 0.625, 0.303], ["P", 0.375, 0.875, 0.303], ["P", 0.625, 0.125, 0.303], ["P", 0.875, 0.375, 0.303], ["P", 0.625, 0.625, 0.303], ["P", 0.875, 0.875, 0.303], ["In", 0.0, 0.0, 0.2597], ["In", 0.25, 0.25, 0.2597], ["In", 0.0, 0.5, 0.2597], ["In", 0.25, 0.75, 0.2597], ["In", 0.5, 0.0, 0.2597], ["In", 0.75, 0.25, 0.2597], ["In", 0.5, 0.5, 0.2597], ["In", 0.75, 0.75, 0.2597], ["P", 0.125, 0.375, 0.2164], ["P", 0.375, 0.125, 0.2164], ["P", 0.125, 0.875, 0.2164], ["P", 0.375, 0.625, 0.2164], ["P", 0.625, 0.375, 0.2164], ["P", 0.875, 0.125, 0.2164], ["P", 0.625, 0.875, 0.2164], ["P", 0.875, 0.625, 0.2164], ["In", 0.0, 0.25, 0.1731], ["In", 0.25, 0.0, 0.1731], ["In", 0.0, 0.75, 0.1731], ["In", 0.25, 0.5, 0.1731], ["In", 0.5, 0.25, 0.1731], ["In", 0.75, 0.0, 0.1731], ["In", 0.5, 0.75, 0.1731], ["In", 0.75, 0.5, 0.1731], ["P", 0.125, 0.125, 0.1299], ["P", 0.375, 0.375, 0.1299], ["P", 0.125, 0.625, 0.1299], ["P", 0.375, 0.875, 0.1299], ["P", 0.625, 0.125, 0.1299], ["P", 0.875, 0.375, 0.1299], ["P", 0.625, 0.625, 0.1299], ["P", 0.875, 0.875, 0.1299], ["In", 0.994, 0.0072, 0.0876], ["In", 0.2419, 0.2589, 0.0869], ["In", 0.9949, 0.5031, 0.0849], ["In", 0.2475, 0.7535, 0.0869], ["In", 0.5057, 0.9946, 0.0871], ["In", 0.7446, 0.2533, 0.0864], ["In", 0.4931, 0.5027, 0.0851], ["In", 0.7502, 0.7469, 0.0848], ["P", 0.1191, 0.3833, 0.0378], ["P", 0.3746, 0.1264, 0.0514], ["P", 0.1182, 0.8799, 0.0463], ["P", 0.3565, 0.6227, 0.0418], ["P", 0.6049, 0.362, 0.0452], ["P", 0.8686, 0.1265, 0.0424], ["P", 0.6228, 0.8677, 0.0374], ["P", 0.8617, 0.6155, 0.0368], ["In", 0.9635, 0.2824, 0.0005], ["In", 0.2473, 0.0112, 0.0078], ["In", 0.9975, 0.7537, 0.0038], ["In", 0.2354, 0.5112, 0.9888], ["In", 0.4717, 0.2348, 0.9965], ["In", 0.7721, 0.9751, 0.9987], ["In", 0.4934, 0.7299, 0.9986], ["In", 0.7119, 0.4855, 0.9984], ["O", 0.8614, 0.0262, 0.7435], ["Hf", 0.2676, 0.9293, 0.5835], ["O", 0.1596, 0.8085, 0.56], ["O", 0.2116, 0.3515, 0.5232], ["Ge", 0.7436, 0.1102, 0.7559], ["Ge", 0.4617, 0.794, 0.8207], ["O", 0.3243, 0.0032, 0.9035], ["O", 0.9055, 0.7158, 0.7759], ["Ge", 0.712, 0.2559, 0.8357], ["O", 0.9649, 0.7721, 0.5132], ["N", 0.198, 0.727, 0.4814], ["O", 0.1316, 0.0476, 0.9548], ["O", 0.3152, 0.5468, 0.7732], ["O", 0.4749, 0.5363, 0.8632], ["Hf", 0.0868, 0.4363, 0.5446], ["O", 0.5706, 0.5314, 0.486], ["O", 0.5892, 0.4139, 0.9246], ["Hf", 0.1535, 0.66, 0.6001], ["N", 0.8036, 0.5018, 0.7383], ["O", 0.9048, 0.3302, 0.4547], ["O", 0.9052, 0.8775, 0.9741], ["O", 0.5947, 0.5591, 0.6631], ["Hf", 0.2346, 0.402, 0.6455], ["Ge", 0.0295, 0.2215, 0.899], ["Ge", 0.3468, 0.7053, 0.6566], ["O", 0.9931, 0.0887, 0.8811], ["Hf", 0.2058, 0.1869, 0.7317], ["O", 0.9861, 0.3072, 0.5335], ["Ge", 0.6464, 0.1539, 0.5842], ["O", 0.7346, 0.9022, 0.8028], ["O", 0.1355, 0.6694, 0.9724], ["Ge", 0.4269, 0.3381, 0.586], ["O", 0.0099, 0.7215, 0.6171], ["O", 0.758, 0.2366, 0.8832], ["O", 0.3616, 0.5756, 0.9355], ["O", 0.3512, 0.881, 0.9826], ["Hf", 0.8826, 0.8376, 0.8154], ["O", 0.4963, 0.1997, 0.5922], ["O", 0.4134, 0.9171, 0.5596], ["O", 0.5645, 0.576, 0.9744], ["O", 0.4944, 0.7234, 0.7763], ["O", 0.9688, 0.3394, 0.7418], ["O", 0.8663, 0.3282, 0.6664], ["Ge", 0.8522, 0.7428, 0.8991], ["O", 0.721, 0.774, 0.9213], ["Ge", 0.8301, 0.3623, 0.7581], ["O", 0.9959, 0.5302, 0.4997], ["O", 0.6879, 0.0195, 0.6034], ["O", 0.2813, 0.0214, 0.6311], ["O", 0.4317, 0.4049, 0.6326], ["O", 0.3514, 0.1095, 0.7464], ["O", 0.6342, 0.9793, 0.8733], ["O", 0.6832, 0.5841, 0.8013], ["Ge", 0.3427, 0.3861, 0.5015], ["O", 0.0603, 0.9149, 0.724], ["O", 0.5843, 0.3321, 0.8405], ["Ge", 0.6276, 0.9919, 0.821], ["O", 0.533, 0.527, 0.7391], ["O", 0.5659, 0.7613, 0.856], ["O", 0.6617, 0.1374, 0.4489], ["O", 0.6465, 0.9083, 0.6741], ["Ge", 0.2272, 0.471, 0.7401], ["N", 0.0438, 0.1429, 0.6951], ["O", 0.5863, 0.956, 0.4911], ["O", 0.9425, 0.5346, 0.8342], ["N", 0.4798, 0.9452, 0.807], ["O", 0.2921, 0.2822, 0.6015], ["O", 0.8112, 0.7075, 0.8496], ["Ge", 0.4169, 0.6277, 0.7499], ["Ge", 0.3858, 0.9751, 0.7639], ["O", 0.9002, 0.8745, 0.8807], ["N", 0.1854, 0.2247, 0.8988], ["Ge", 0.7175, 0.6823, 0.5737], ["O", 0.2723, 0.5824, 0.6382], ["O", 0.2527, 0.7869, 0.6272], ["O", 0.3406, 0.7279, 0.8369], ["O", 0.8895, 0.1189, 0.4895], ["Ge", 0.2426, 0.3665, 0.9049], ["Ge", 0.5202, 0.5541, 0.533], ["O", 0.8273, 0.9253, 0.4592], ["N", 0.8917, 0.9268, 0.6599], ["O", 0.7885, 0.6508, 0.4756], ["Ge", 0.8946, 0.6415, 0.5092], ["O", 0.3004, 0.7696, 0.9136], ["Hf", 0.7562, 0.2148, 0.9403], ["Ge", 0.9778, 0.2375, 0.4885], ["Ge", 0.1216, 0.9498, 0.7708], ["O", 0.6149, 0.0526, 0.7404], ["O", 0.3983, 0.4014, 0.9884], ["O", 0.3169, 0.0721, 0.4735], ["O", 0.206, 0.0511, 0.5499], ["O", 0.6749, 0.7059, 0.7216], ["N", 0.3984, 0.3193, 0.4594], ["O", 0.6172, 0.3196, 0.6821], ["O", 0.5051, 0.0965, 0.666], ["Ge", 0.9629, 0.0125, 0.7034], ["O", 0.107, 0.5545, 0.7345], ["O", 0.0349, 0.8989, 0.8072], ["O", 0.7596, 0.1162, 0.6749], ["Ge", 0.9868, 0.2842, 0.6928], ["Ge", 0.464, 0.4693, 0.948], ["O", 0.9157, 0.6916, 0.6881], ["O", 0.4433, 0.9126, 0.72], ["O", 0.8122, 0.3515, 0.9739], ["Ge", 0.6155, 0.8452, 0.8944], ["Hf", 0.9482, 0.6103, 0.7352], ["O", 0.0985, 0.3706, 0.6763], ["O", 0.6489, 0.7814, 0.5438], ["O", 0.6137, 0.1861, 0.9653], ["Ge", 0.3702, 0.8903, 0.9323], ["O", 0.4142, 0.8421, 0.4662], ["O", 0.2086, 0.3345, 0.7568], ["Hf", 0.7283, 0.0486, 0.4891], ["N", 0.1075, 0.1693, 0.4691], ["Ge", 0.7546, 0.9887, 0.648], ["O", 0.1857, 0.59, 0.5466], ["Ge", 0.6782, 0.5847, 0.7501], ["Hf", 0.0366, 0.5133, 0.8832], ["Hf", 0.3258, 0.6042, 0.8762], ["O", 0.148, 0.6491, 0.8864], ["O", 0.3103, 0.5217, 0.4806], ["O", 0.2619, 0.8952, 0.773], ["O", 0.7549, 0.2485, 0.7371], ["O", 0.1197, 0.4718, 0.6023], ["Hf", 0.4993, 0.8328, 0.5202], ["O", 0.4786, 0.753, 0.643], ["Hf", 0.97, 0.9861, 0.9277], ["Ge", 0.1572, 0.7378, 0.9274], ["O", 0.3859, 0.3627, 0.913], ["Ge", 0.1059, 0.8099, 0.5104], ["O", 0.1312, 0.0955, 0.7723], ["O", 0.7149, 0.2609, 0.6102], ["O", 0.8445, 0.6185, 0.557], ["Ge", 0.7965, 0.5617, 0.8341], ["N", 0.4204, 0.6742, 0.5338], ["O", 0.2155, 0.464, 0.8647], ["O", 0.8044, 0.0489, 0.9437], ["Ge", 0.897, 0.7708, 0.6452], ["O", 0.284, 0.2385, 0.6777], ["O", 0.3544, 0.6877, 0.7078], ["N", 0.6964, 0.1263, 0.8073], ["O", 0.9582, 0.2029, 0.9451], ["O", 0.5148, 0.8512, 0.9323], ["Ge", 0.5477, 0.9972, 0.6996], ["O", 0.1486, 0.4425, 0.9373], ["O", 0.077, 0.8546, 0.9252], ["O", 0.323, 0.4541, 0.6987], ["Ge", 0.2877, 0.6397, 0.5107], ["Ge", 0.1907, 0.0692, 0.4992], ["O", 0.7259, 0.5014, 0.8734], ["O", 0.8042, 0.3499, 0.809], ["Hf", 0.3685, 0.1523, 0.6388], ["O", 0.9325, 0.6284, 0.9146], ["O", 0.0955, 0.9483, 0.4907], ["N", 0.7559, 0.7399, 0.6234], ["Ge", 0.5862, 0.4458, 0.8737], ["N", 0.438, 0.4202, 0.5437], ["Hf", 0.5078, 0.4395, 0.6837], ["O", 0.991, 0.3533, 0.8819], ["O", 0.6785, 0.1442, 0.5362], ["Ge", 0.2453, 0.1124, 0.928], ["Ge", 0.7371, 0.2589, 0.6612], ["O", 0.3314, 0.1442, 0.9674], ["Hf", 0.6305, 0.7216, 0.6655], ["O", 0.6183, 0.5681, 0.5724]]}, "definitions": "The barrier for holes is the channel's valence edge less the insulator's, and that for electrons is the insulator's conduction edge less the channel's. By our own rule, the glass's valence edge passes over one filled level for every 20 anions, which in oxides usually puts it 0.2 to 0.7 eV under the highest, and with nitrogen can put it further. Its conduction edge passes over up to as many empty levels that are spread over fewer than ten atoms.", "run_times": ["r²SCAN and HSE06 on the channel's crystal in our DFT code (8 atoms): 28 s on 16 vCPUs (AMD EPYC).", "melt, quench and vibrations of the glass with PET-MAD, 6 runs (116 atoms): 2,108 to 3,482 s each on 4 vCPUs (AMD EPYC).", "r²SCAN relaxation of the glass in our DFT code, 6 runs (116 atoms): 373 to 1,327 s each on 16 vCPUs (AMD EPYC, Intel Xeon).", "levels of the glass in our DFT code, once with HSE06 and twice with dielectric-dependent PBE0, 6 runs (116 atoms): 605 to 1,160 s each on 16 vCPUs (AMD EPYC, Intel Xeon).", "melt and quench of the insulator on the channel with PET-MAD, 10 runs (253 atoms): 965 to 2,109 s each on 16 vCPUs (AMD EPYC).", "r²SCAN relaxation of the stack in our DFT code, 10 runs (253 atoms): 334 to 861 s each on 16 vCPUs (AMD EPYC, Intel Xeon)."]}